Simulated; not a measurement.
{"formula": "Ca3NbPd12", "space_group": "P4/mmm", "property": "electric field gradients and quadrupole couplings", "method": {"name": "r²SCAN", "program": "our DFT code", "known_error": "In our tests on 74 crystals, 83 quadrupole couplings of various elements lay typically 10% from the measured ones, and within 25% four times in five, though small ones can be far off."}, "notes": ["The gradients are for atoms at rest. Vzz is the tensor's principal value of largest size. A coupling is the size of eQVzz/h, for the isotope's tabulated quadrupole moment Q (Stone, IAEA, INDC(NDS)-0833, 2021). A site's number counts its element's sites in the structure's order."], "caution": "Some of these results are doubtful; see the notes after them.", "structure": {"cell": {"a": 4.022, "c": 16.429}, "sites": [["Ca", "1a", 0, 0, 0], ["Ca", "2g", 0, 0, 0.2535], ["Nb", "1b", 0, 0, 0.5], ["Pd", "1c", 0.5, 0.5, 0], ["Pd", "1d", 0.5, 0.5, 0.5], ["Pd", "2h", 0.5, 0.5, 0.2578], ["Pd", "4i", 0, 0.5, 0.1285], ["Pd", "4i", 0, 0.5, 0.3873]], "relaxed_in": "r²SCAN", "starting_structure": "a calculated one from the Alexandria database"}, "values": {"sites": {"Ca1": {"Vzz_1e21_V_per_m2": -0.06, "asymmetry": 0.0, "isotope": "43Ca", "quadrupole_coupling_size_MHz": 0.055, "highest_NQR_line_MHz": 0.012}, "Ca2": {"Vzz_1e21_V_per_m2": 0.31, "asymmetry": 0.0, "isotope": "43Ca", "quadrupole_coupling_size_MHz": 0.309, "highest_NQR_line_MHz": 0.066}, "Nb": {"Vzz_1e21_V_per_m2": -0.66, "asymmetry": 0.0, "Vzz_axis": "along c", "isotope": "93Nb", "quadrupole_coupling_size_MHz": 5.12, "highest_NQR_line_MHz": 0.854}, "Pd1": {"Vzz_1e21_V_per_m2": -11.0, "asymmetry": 0.0, "isotope": "105Pd", "quadrupole_coupling_size_MHz": 175, "highest_NQR_line_MHz": 52.6}, "Pd2": {"Vzz_1e21_V_per_m2": -8.44, "asymmetry": 0.0, "isotope": "105Pd", "quadrupole_coupling_size_MHz": 135, "highest_NQR_line_MHz": 40.4}, "Pd3": {"Vzz_1e21_V_per_m2": -9.4, "asymmetry": 0.0, "isotope": "105Pd", "quadrupole_coupling_size_MHz": 150, "highest_NQR_line_MHz": 45.0}, "Pd4": {"Vzz_1e21_V_per_m2": -8.41, "asymmetry": 0.39, "isotope": "105Pd", "quadrupole_coupling_size_MHz": 134, "highest_NQR_line_MHz": 39.1}, "Pd5": {"Vzz_1e21_V_per_m2": -9.83, "asymmetry": 0.35, "isotope": "105Pd", "quadrupole_coupling_size_MHz": 157, "highest_NQR_line_MHz": 46.0}}}, "ground_state": {"method": "r²SCAN", "program": "our DFT code", "energy_above_hull_meV_per_atom": 34, "magnetic_order": "none"}, "notes_on_the_results": {"notes": ["At Nb, a coarser mesh of k-points changes the gradient by 14%.", "By Löwdin's projections, Nb's d orbitals hold 3.99 electrons, and dxy + dx²−y² − (dxz + dyz)/2 − dz² is −0.02, with z along the axis of Vzz. These counts move charge from anions to cations, so they compare only between sites with like neighbours, and to about 0.03 electron. A positive imbalance makes Vzz more positive, but uneven p orbitals, which aren't counted, often outweigh it.", "The gradient at Pd1, Pd2, Pd3, Pd4 and Pd5 is what is left of large parts that cancel. In our repeats of gradients over 0.3 × 10²¹ V/m² that passed our other checks, our DFT code's and VASP's sizes differed by over a quarter at 3 of 36 sites of Pd and 12 of 55 of Pt.", "At Ca1, Ca2, Pd1, Pd2, Pd3, Pd4 and Pd5, a coarser mesh of k-points may change the gradient by up to a quarter, or by 0.04 × 10²¹ V/m² where it is small."]}, "run_times": {"this_property": ["Our DFT code, r²SCAN single point with electric field gradients (16 atoms, 726 k-points): 22 s on 16 vCPUs (Intel Xeon).", "Our DFT code, r²SCAN single point with electric field gradients (16 atoms, 324 k-points): 31 s on 4 vCPUs (AMD EPYC).", "Our DFT code, r²SCAN single point (16 atoms, 864 k-points): 33 s on 16 vCPUs (Intel Xeon).", "Together these used 17 vCPU-minutes."]}}